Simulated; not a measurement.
{"formula": "NaTl2US4", "space_group": "P2/m", "property": "effective masses", "method": {"name": "r²SCAN+rVV10 without spin–orbit coupling or phonons, as the bare bands' conductivity masses, averaged over each edge's carriers at 300 K", "program": "The DFT code and BoltzTraP2 26.3.1"}, "notes": ["A carrier's mass is the harmonic mean over directions.", "The distance to the next band is the least at one k-point, among the states within 0.1 eV of the edge.", "The moments are held in their order, which a real crystal may have lost at 300 K. Another order, even of nearly the same energy, can halve or double a heavy mass.", "In reality an actinide's 5f bands are much changed by spin–orbit coupling and by correlation, which are left out, so the figures for any edge that is made of them are only a rough guide.", "The remaining notes are on the crystal's structure and ground state.", "A partly filled 5f shell has several states in r²SCAN, and a calculation can end in one that is up to 0.1 eV per atom above the lowest, with another gap and another ranking of the magnetic orders.", "The ground state's moments on uranium are the spins alone, without the orbital moments that spin–orbit coupling brings. The real moments on uranium, and their order, may be quite different, or they may vanish.", "r²SCAN puts the filled 5f levels of uranium too high and the empty ones too low, so the real gap may be much wider than r²SCAN's.", "With spin–orbit coupling a gap in r²SCAN+rVV10 is usually too narrow, so it needn't be nearer the real one than the gap without.", "r²SCAN+rVV10 can choose the wrong magnetic order, or give one to a crystal that really has none."], "caution": "Some of these results are doubtful; see the notes after them.", "structure": {"cell": {"a": 6.842, "b": 4.066, "c": 7.695, "beta": 107.11}, "sites": [["Na", "1a", 0, 0, 0], ["Tl", "1f", 0, 0.5, 0.5], ["Tl", "1g", 0.5, 0, 0.5], ["U", "1e", 0.5, 0.5, 0], ["S", "2m", 0.2846, 0, 0.8019], ["S", "2n", 0.2681, 0.5, 0.2022]], "relaxed_in": "r²SCAN+rVV10", "starting_structure": "a calculated one from the Alexandria database"}, "values": {"electron_mass_mₑ": 8.1, "electron_masses_by_direction_mₑ": {"at 8° from the normal to the ab plane": 5.4, "along b": 7.7, "at 8° from a": 18}, "electron_density_of_states_mass_mₑ": 8.5, "effective_density_of_conduction_states_at_300_K_per_cm3": 6.2e+20, "distance_to_the_next_conduction_band_of_its_spin_eV": 0.0, "hole_mass_mₑ": 1.0, "hole_masses_by_direction_mₑ": {"at 4° from the normal to the ab plane": 0.47, "along b": 1.8, "at 4° from a": 4.5}, "hole_density_of_states_mass_mₑ": 1.4, "effective_density_of_valence_states_at_300_K_per_cm3": 4.1e+19, "distance_to_the_next_valence_band_of_its_spin_eV": 0.13}, "ground_state": {"method": "r²SCAN+rVV10", "program": "dft", "energy_above_hull_meV_per_atom": 13, "magnetic_order": "antiferromagnetic"}, "notes_on_the_results": {"notes": ["The gap of these bands, 0.80 eV, is well under HSE06's, 1.53, so their edges may be other states than the real ones, or have other shapes.", "The magnetic cell is twice as large as the crystal's primitive cell. That folds the bands, so the next band can be the same one, brought from another wavevector."], "on_the_method": {"known_error": "We have no test on magnets or on bands as narrow as its electrons', whose masses depend strongly on the functional, and whose real carriers often hop as small polarons."}}, "run_times": {"this_property": ["r²SCAN+rVV10 single point with band energies, 7 runs (16 atoms, 105 k-points, spin-polarised): from 9 s (bands at 1 k-point) to 46 s (bands at 320 k-points) on 16 vCPUs, summing to 3.6 min.", "BoltzTraP2, band interpolation and Boltzmann transport (16 atoms, 10 bands, 599 irreducible k-points): 23 s on 4 vCPUs (AMD EPYC).", "Together these used 59 vCPU-minutes."]}}